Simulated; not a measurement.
{"formula": "Mg9InBi2", "space_group": "P4/mmm", "property": "optical response and colour of a metal", "method": {"name": "r²SCAN", "program": "dft", "known_error": "In our tests on 21 metals, its reflectance near 633 nm missed the measured one by 4 percentage points in the median, but by 19 to 28 in copper, TiN and AuAl₂, and in an earlier test by 38 in VN."}, "notes": ["The spectrum is that of independent particles, without local fields or spin–orbit coupling. The free electrons' damping isn't calculated, but taken as 0.1 eV. The transitions between bands are smeared by 0.1 eV, and their lifetimes, which would smooth peaks and dips, are left out.", "A reflectance is a flat surface's at normal incidence, and the colour is that of its mirror reflection in daylight. They and ε are means over polarisations. The film is free-standing and has that mean ε, and the sunlight is AM1.5G. The sphere is far smaller than the wavelength, and a value for a range is a mean over photon energy. The dip is the lowest clear local minimum from 390 to 750 nm, and its place is only rough.", "The lowest plasmon is taken as the first energy at which ε₁ rises through zero with an ε₂ under 2, or under 5 if that zero is sharp. The strongest peak of energy loss can lie far higher. Over 8 eV ε₁ often grazes zero, so the plasmon can be many eV wide, and another zero could have counted. Its energy hasn't been tested against measurement."], "values": {"unscreened_plasma_energy_of_free_electrons_eV": 5.92, "least_unscreened_plasma_energy_over_polarisations_eV": 5.25, "polarisation_of_plasmon_and_onset": "across c", "lowest_plasmon_eV": 11.92, "interband_onset_eV": null, "reflectance_percent": {"450 nm": 76, "550 nm": 71, "633 nm": 70, "650 nm": 69}, "permittivity_at_633_nm": {"ε1": -16, "ε2": 28}, "dip_in_reflectance": {"wavelength_nm": 700, "reflectance_percent": 68}, "interband_ε2": {"0.5 eV": 93, "0.75 eV": 47, "1 eV": 31, "1.25 eV": 34, "1.5 eV": 34, "2 eV": 27, "3 eV": 10, "5 eV": 2.3}, "plasmonic_quality_−ε1/ε2_at_633_nm": 0.55, "colour_CIELAB": {"L*": 88, "a*": -1, "b*": -3, "C*": 3}, "sunlight_absorbed_by_an_opaque_piece_percent": 26, "daylight_through_a_10_nm_film_percent": 15, "width_of_hyperbolic_range_eV": 0.0, "absorption_of_a_small_sphere_in_water_um2_per_um3": {"400 to 700 nm": 10, "700 to 1350 nm": 3.6}, "mean_interband_ε2_from_800_to_2500_nm": 43}, "structure": {"cell": {"a": 4.52, "c": 13.668}, "sites": [["Mg", "1a", 0, 0, 0], ["Mg", "2e", 0, 0.5, 0.5], ["Mg", "2g", 0, 0, 0.3282], ["Mg", "4i", 0, 0.5, 0.1562], ["In", "1c", 0.5, 0.5, 0], ["Bi", "2h", 0.5, 0.5, 0.3323]], "relaxed_in": "r²SCAN", "starting_structure": "a calculated one from the Alexandria database"}, "ground_state": {"method": "r²SCAN", "program": "dft", "energy_above_hull_meV_per_atom": 53, "magnetic_order": "none"}, "notes_on_the_results": {"notes": ["The free electrons' plasma energy is 5.92 eV (6.2 across c and 5.2 along c). The plasmon is given for light polarised across c, where the crystal conducts best. With the transitions between bands, the lowest plasmon lies at 11.92 eV, where that polarisation's ε₁ rises through zero and ε₂, with the free electrons' part, is 0.16.", "For light polarised across c, the ε₂ of the transitions between bands is already over 1 at 0.3 eV, the lowest energy that is looked at, so no onset is given. A clear window, in which it stays under 1 just above the plasmon, is looked for only where the plasmon lies under 5 eV.", "At 633 nm, depending on the polarisation, it reflects 67% across c and 75% along c, a contrast of 8 points.", "The absorption of a small sphere of it in water has no strong, clear peak between 0.5 and 5 eV, but rises to 113 μm² per μm³ by 5 eV. The sphere's plasmon needs ε₁ near −3.5 and a small ε₂."]}, "run_times": {"this_property": ["r²SCAN single point with independent-particle optics (12 atoms, 200 k-points, 151 bands, k·p interpolation between the k-points): 1.9 min on 4 vCPUs (AMD EPYC)."]}}